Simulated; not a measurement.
{"formula": "La2SnAs4", "space_group": "P-4m2", "property": "orbital make-up of the electronic states", "method": {"name": "r²SCAN+rVV10, with Löwdin's projections of the states", "program": "our DFT code", "known_error": "In our tests on 61 crystals, our DFT code and VASP agreed within 0.05 eV on a centre and 1 point on a share nine times in ten, but another choice of orbitals often changes a share by 10 to 60% of itself, and typically moves a centre by 0.1 eV, or by 0.3 for an early metal's d and 0.7 for a metal's p."}, "notes": ["Our DFT code projects the states on free atoms' orbitals, made orthogonal by Löwdin's method, and our own script averages over energy, so counts and shares are approximate.", "A shell's centre is the mean energy of the middle 80% of its filled states, over all its element's atoms, and its marks are the means around their 10% and 90% points. Its count includes its share of the bonds, so a formally empty shell has one too.", "Energies are from the Fermi level, and states are counted down to −12 eV, or −17 for La 5d, Sn 5s, Sn 5p, As 4s and As 4p. A shell may have gaps between its marks, so its centre is a mean and needn't be a level. Weight in a distant band can pull a mark far out, and the centre too.", "Densities of states are of both spins, and are converged to about 5%, except beside narrow peaks and in dips. Those at the Fermi level are averaged over about 0.1 eV, so beside a steep edge they take in its tail.", "The rest of the states lies in shells that aren't named, such as most elements' outer s, or in no orbital, as between the atoms. Most metals' empty p shells aren't projected on, so their neighbours' counts and shares take in part of that weight.", "The d shell of La is wide enough to take in part of the neighbours' states, so its weight in the filled states and at the Fermi level can be too high.", "The f shell of La is empty in the free atom, so its count is mixed in from other states, and its weight in the filled states and at the Fermi level depends much on the projection.", "These states are calculated without spin–orbit coupling, which would split Sn 5p."], "structure": {"cell": {"a": 4.047, "c": 11.134}, "sites": [["La", "2g", 0, 0.5, 0.2856], ["Sn", "1a", 0, 0, 0], ["As", "1c", 0.5, 0.5, 0.5], ["As", "1d", 0, 0, 0.5], ["As", "2g", 0, 0.5, 0.8239]], "relaxed_in": "r²SCAN+rVV10", "starting_structure": "a calculated one from the Alexandria database"}, "values": {"filled_shells": {"La 5d": {"electrons_per_atom": 2.1, "centre_eV": null, "lower_mark_eV": null, "upper_mark_eV": -0.7}, "La 4f": {"electrons_per_atom": 0.2, "centre_eV": -2.06, "lower_mark_eV": -6.2, "upper_mark_eV": -0.4}, "Sn 5s": {"electrons_per_atom": 1.6, "centre_eV": -7.02, "lower_mark_eV": -11.4, "upper_mark_eV": -0.8}, "Sn 5p": {"electrons_per_atom": 2.1, "centre_eV": null, "lower_mark_eV": null, "upper_mark_eV": -2.1}, "As 4s": {"electrons_per_atom": 1.6, "centre_eV": -10.69, "lower_mark_eV": -12.0, "upper_mark_eV": -6.9}, "As 4p": {"electrons_per_atom": 3.5, "centre_eV": -2.76, "lower_mark_eV": -5.5, "upper_mark_eV": -1.2}}, "states_at_the_fermi_level_per_eV_per_atom": 0.25, "mean_states_per_eV_per_atom_in_ranges_from_the_fermi_level": {"−1.5 to 0 eV": 0.32, "−0.3 to 0 eV": 0.21, "0 to 0.3 eV": 0.39, "0 to 1.5 eV": 0.51}, "shares_at_the_fermi_level_percent": {"As 4p": 45, "La 5d": 25, "Sn 5s": 10, "La 4f": 6, "Sn 5p": 5, "As 4s": 5, "the rest": 4}, "states_at_the_fermi_level_per_eV_per_atom_of_its_element": {"La 5d": 0.21, "La 4f": 0.055, "Sn 5s": 0.17, "Sn 5p": 0.091, "As 4s": 0.022, "As 4p": 0.2}}, "ground_state": {"method": "r²SCAN+rVV10", "program": "our DFT code", "energy_above_hull_meV_per_atom": 121, "magnetic_order": "none"}, "notes_on_the_results": {"notes": ["Part of La 5d lies far down, among the s bands, which pull its lower mark down to −10.1 eV, and can pull its centre too, which comes out at −3.17 eV, so neither is given as a value.", "Part of Sn 5p lies far down, among the s bands, which pull its lower mark down to −10.5 eV, and can pull its centre too, which comes out at −4.03 eV, so neither is given as a value.", "Within 1.5 eV of the Fermi level the density of states, per eV and atom and averaged over about 0.1 eV, is highest (0.75) at +0.65 eV. Within 1.5 eV of the Fermi level it is lowest (0.022) at −0.95 eV."]}, "run_times": {"this_property": ["Our DFT code, r²SCAN+rVV10 single point with density of states (7 atoms, 324 k-points, 1,536-point k-mesh for the density of states): 34 s on 16 vCPUs (Intel Xeon)."]}}